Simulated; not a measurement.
{"formula": "YHf4Zn5", "space_group": "P4/mmm", "property": "Bader charges", "method": {"name": "r²SCAN, with Bader's analysis of the density", "program": "our DFT code", "known_error": "In our tests on over 100 crystals, our DFT code's and VASP's mean charges of an element differed by 0.01 e in the median, and by about 0.3 e at most, in perchlorates, where our DFT code's match a calculation with all the electrons."}, "notes": ["Sites are numbered by element in the order of the structure's list, and are given only where an element's atoms differ by 0.05 e or more.", "A Bader charge is not an oxidation state: in a salt it's usually smaller, and in an alloy it also counts how the atoms share the space.", "Our own script averages the atoms' charges, and gives any maximum of the density on a bond between two like atoms of a non-metal or metalloid to those atoms.", "Electrons between the atoms, as in an electride, count as an atom's unless the density has a maximum there.", "The values leave out spin–orbit coupling."], "values": {"mean_charges_e": {"Y": 1.4, "Hf": 1.07, "Zn": -1.14}, "charges_of_unlike_sites_e": {"Zn1": -1.05, "Zn2": -1.28, "Zn3": -1.04}, "mean_basin_volumes_Å3": {"Y": 16.9, "Hf": 16.9, "Zn": 20.1}}, "structure": {"cell": {"a": 3.329, "c": 16.686}, "sites": [["Y", "1a", 0, 0, 0], ["Hf", "2g", 0, 0, 0.2097], ["Hf", "2g", 0, 0, 0.4034], ["Zn", "1d", 0.5, 0.5, 0.5], ["Zn", "2h", 0.5, 0.5, 0.1168], ["Zn", "2h", 0.5, 0.5, 0.307]], "relaxed_in": "r²SCAN", "starting_structure": "a calculated one from the Alexandria database"}, "ground_state": {"method": "r²SCAN", "program": "our DFT code", "energy_above_hull_meV_per_atom": 47, "magnetic_order": "none"}, "run_times": {"this_property": ["Our DFT code, r²SCAN single point with Bader charges (10 atoms, 484 k-points): 33 s on 4 vCPUs (AMD EPYC)."]}}